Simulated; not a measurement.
{"title": "On fluorinated β-Ga₂O₃(010), with 11.6 F per nm², AlH(CH₃)₂ hands one H to one Ga atom, and leaves with one of the surface's halogen atoms", "sort": "barrier of a ligand exchange", "process": "A model of a step in thermal atomic layer etching. Materials and reagents are varied systematically, so this pair needn't be a known or workable etch.", "equation": "F* + AlH(CH₃)₂ → H* + AlF(CH₃)₂", "notation": "A star marks what is bound to the surface. Each gas is the one written molecule, though some would condense or form dimers, as those of Al and Ga do strongly.", "surface": "fluorinated β-Ga₂O₃(010), with 11.6 F per nm². The reacting atom is one of the top Ga atoms, chosen for its bonds to F. It starts with 3 F and 2 O as neighbours, of which no F is terminal. Only paths that hand the ligand to that atom were searched.", "series": [{"series": "On fluorides and fluorinated surfaces, AlH(CH₃)₂ hands one H to a metal atom, and leaves with one of the surface's halogen atoms", "what_changes": "the surface", "here": "fluorinated β-Ga₂O₃(010), with 11.6 F per nm²"}, {"series": "On fluorinated β-Ga₂O₃(010), with 11.6 F per nm², a reagent hands one H to one Ga atom, and leaves with one of the surface's halogen atoms", "what_changes": "the reagent", "here": "AlH(CH₃)₂"}, {"series": "On fluorinated β-Ga₂O₃(010), with 11.6 F per nm², Al(CH₃)₂L hands one L to one Ga atom, and leaves with one of the surface's halogen atoms", "what_changes": "the ligand L", "here": "H"}], "method": {"slab": "The slab was cut from the bulk crystal, with 6 planes, of which the lowest 2 are held. Some of the top layer's O were each exchanged for two F, at places that were sought with the learned potential PET-MAD and ranked in r²SCAN+rVV10. Its back has the same ending, which is held too. For this record DFT relaxed all but the 48 held atoms of the slab's 136 (Ga₄₈O₅₆F₃₂), in a periodic cell of 11.59 by 12.21 Å at 104° (1.37 nm²) that is 27.5 Å high.", "dft": "Plane-wave PAW DFT, with a cutoff of 570 eV (around which the plane waves fade out), the Γ point alone, Gaussian smearing of 0.02 eV and a dipole correction. Each gas is one molecule in a box, at the same cutoff. Structures were converged on r²SCAN+rVV10's own forces, to 0.03 eV/Å unless a doubt says otherwise, by our optimiser, in which a learned potential only chooses the next point. Each energy is then a single point with a search for lower electronic states, magnetic ones included. The values in HSE06-D3(BJ), rev-vdW-DF2 and RPBE are such single points on r²SCAN+rVV10's structures, and not those methods' own minima or saddles. RPBE has no dispersion term, so can put a state that dispersion binds, as it does a large adsorbed molecule, far too high.", "search": "Paths were searched with the potential PET-MAD (PET-MAD-S 1.6, learned from r²SCAN without spin), with D3(BJ) added. From 16 choices of reacting atoms it relaxed 263 poses with the bonds half made, tried to climb from 54 of them to saddles, and drove the bonds from 20 other starts, and found 29 paths, repeats included. The choices were of these sorts: Al goes to a terminal F that isn't bonded to that Ga atom; Al goes to a bridging F of the same Ga atom; Al goes to a bridging F that isn't bonded to that Ga atom. 3 of the lowest paths were then tried in DFT. The record gives one that runs downhill from the gas if there is one, and otherwise the lowest, preferring those without side reactions. Each saddle has a negative curvature in DFT, and was followed down on both sides. A lower path, or another reaction altogether, may exist. Any barrier between the gas and the path's start wasn't searched for in DFT. Where a path's products lie above its saddle, it was ranked mostly by their energy in the potential. The potential also searched for deeper bound states, from about 30 starts in which the ligand had already passed.", "zero_point_terms": "They are harmonic, from the vibrations of 17 atoms at and around the reacting bonds, with all the others held.", "warnings": "The optimiser's points go through the program's interface for dynamics, which can warn of a trajectory's energy whenever the search jumps to an unrelated structure. A real change of electronic state at a given structure shows against its single point, and is then listed as a doubt."}, "known_errors": ["This sort missed our check against the temperatures at which chlorosilanes begin to exchange Cl for F on fluoride powders, which tests only an order. Over 14 cases, the path's highest point over the free reagent in r²SCAN+rVV10 put 16 of 22 like pairs (73%) in the measured order, where the mark was 75% and chance gives 50%. No other reagent or sort of surface was tested. Si(CH₃)₄, which doesn't react, lay above SiCl₄ on 5 of the 5 fluorides that have both values, where the mark was 5 of 6. No single step's measured barrier was found.", "A search with twice the effort and another seed led DFT to a highest saddle or a product over 0.1 eV lower in 8 of 28 repeated cases (by up to 1.19 eV), and to another sort of outcome in 3. On bare oxides alone, it found a lower one in 4 of 7. A finer k-mesh changed 14 cases' energies by 0.003 eV on average (0.4% of their mean size), and by at most 0.01.", "Molecules and crystals passed our check of the changes between like cases, against measured or tabulated enthalpies, which include the vibrations that these energies lack. r²SCAN+rVV10's mean errors, with their shares of the enthalpies' mean size, were 0.17 eV (5%) for 19 sublimations of halides, 0.10 eV (9%) for 13 gaseous dimers and adducts, 0.31 eV (33%) for 9 gas reactions that each exchange two to four F for Cl (half of it from InF₃ alone) and 0.33 eV (35%) for 4 reactions that form gaseous acetylacetonates. In the first two groups its values mostly lie above the enthalpies. On r²SCAN+rVV10's structures the four shares were 4, 8, 50 and 52% in HSE06-D3(BJ); 11, 10, 39 and 46% in rev-vdW-DF2; 43, 42, 41 and 53% in RPBE; 4, 5, 35 and 24% in ωB97M-V.", "Energies are electronic ones, extrapolated to no smearing, with no zero-point, thermal or entropy terms and no spin–orbit coupling. They hold for this slab and coverage, and the slab's size wasn't varied for this case."], "reacting_bonds": {"site_and_mechanism": "Al goes to a bridging F of the same Ga atom", "bonds_to_form": ["H138–Ga125", "Al137–F131"], "bonds_to_break": ["Al137–H138"], "bonds_free_to_break_or_stay": ["F131–Ga125"]}, "outcome": "One saddle was found on the path. This path's largest rise is from the adsorbed complex to the products apart. Off this path, a larger rise is the leaving molecule's desorption (with any later settling of the surface), after the exchange, from the most strongly bound state that a separate search found.", "values": [{"quantity": "barrier", "definition": "The energy of the saddle less that of the adsorbed complex. The path itself starts 0.12 eV above the latter, and no barrier between those two was calculated.", "eV": {"r²SCAN+rVV10": 0.51, "HSE06-D3(BJ)": 0.47, "rev-vdW-DF2": 0.43, "RPBE": 0.38}, "agreement": "The slab's 3 methods with dispersion span 0.08 eV, or 16% of r²SCAN+rVV10's value.", "zero_point_term_to_add_eV": {"r²SCAN+rVV10": -0.02}}, {"quantity": "saddle's energy from the gas", "definition": "The energy of the saddle less that of the reactants apart. It's negative where the saddle lies below the gas's level.", "eV": {"r²SCAN+rVV10": -2.34, "HSE06-D3(BJ)": -2.29, "rev-vdW-DF2": -2.07, "RPBE": -1.18}, "agreement": "The slab's 3 methods with dispersion agree on the sign, and span 0.27 eV, or 12% of r²SCAN+rVV10's value. RPBE, without dispersion, has the same sign as r²SCAN+rVV10.", "zero_point_term_to_add_eV": {"r²SCAN+rVV10": 0.1}}, {"quantity": "reverse barrier", "definition": "The energy of the saddle less that of the path's end.", "eV": {"r²SCAN+rVV10": 0.17, "HSE06-D3(BJ)": 0.14, "rev-vdW-DF2": 0.1, "RPBE": -0.1}, "agreement": "The slab's 3 methods with dispersion span 0.07 eV, or 41% of r²SCAN+rVV10's value. RPBE, without dispersion, has the opposite sign to r²SCAN+rVV10.", "zero_point_term_to_add_eV": {"r²SCAN+rVV10": -0.01}}, {"quantity": "largest rise", "definition": "Each method's own largest rise from one state to a later one, between the reactants and the products, among the path's states that it calculated. In r²SCAN+rVV10 it's from the adsorbed complex to the products apart.", "eV": {"r²SCAN+rVV10": 1.8, "HSE06-D3(BJ)": 1.46, "rev-vdW-DF2": 1.22, "RPBE": 0.48}, "agreement": "The slab's 3 methods with dispersion span 0.58 eV, or 32% of r²SCAN+rVV10's value.", "zero_point_term_to_add_eV": {"r²SCAN+rVV10": -0.07}}, {"quantity": "adsorption energy", "definition": "The energy of the adsorbed complex less that of the reactants apart. It's negative where the gas binds. That state is a chemically bound adduct, with Al137–F134 formed. Only places near the reacting sites were searched.", "eV": {"r²SCAN+rVV10": -2.85, "HSE06-D3(BJ)": -2.75, "rev-vdW-DF2": -2.5, "RPBE": -1.55}, "agreement": "The slab's 3 methods with dispersion agree on the sign, and span 0.35 eV, or 12% of r²SCAN+rVV10's value. RPBE, without dispersion, has the same sign as r²SCAN+rVV10.", "zero_point_term_to_add_eV": {"r²SCAN+rVV10": 0.12}}, {"quantity": "reaction energy", "definition": "The energy of the products apart less that of the reactants apart. It's negative where the step releases energy. The surface after was relaxed from this path's end, and may not be in its lowest form.", "eV": {"r²SCAN+rVV10": -1.05, "HSE06-D3(BJ)": -1.29, "rev-vdW-DF2": -1.29, "RPBE": -1.62}, "agreement": "The slab's 3 methods with dispersion agree on the sign, and span 0.24 eV, or 23% of r²SCAN+rVV10's value. RPBE, without dispersion, has the same sign as r²SCAN+rVV10.", "zero_point_term_to_add_eV": {"r²SCAN+rVV10": 0.04}}, {"quantity": "reaction energy before anything leaves", "definition": "The energy of the path's end less that of the reactants apart.", "eV": {"r²SCAN+rVV10": -2.51, "HSE06-D3(BJ)": -2.43, "rev-vdW-DF2": -2.17, "RPBE": -1.07}, "agreement": "The slab's 3 methods with dispersion agree on the sign, and span 0.34 eV, or 14% of r²SCAN+rVV10's value. RPBE, without dispersion, has the same sign as r²SCAN+rVV10.", "zero_point_term_to_add_eV": {"r²SCAN+rVV10": 0.11}}, {"quantity": "desorption energy of what leaves", "definition": "The energy of the products apart less that of the path's end. It includes the surface's relaxation afterwards, and no barrier to it was searched for.", "eV": {"r²SCAN+rVV10": 1.46, "HSE06-D3(BJ)": 1.14, "rev-vdW-DF2": 0.89, "RPBE": -0.55}, "agreement": "The slab's 3 methods with dispersion agree on the sign, and span 0.57 eV, or 39% of r²SCAN+rVV10's value. RPBE, without dispersion, has the opposite sign to r²SCAN+rVV10.", "zero_point_term_to_add_eV": {"r²SCAN+rVV10": -0.07}}, {"quantity": "energy of the deepest bound state that a separate search found", "definition": "From the reactants apart. The potential proposed it, and DFT relaxed it. The way into it wasn't calculated. In it the exchange is done, and the molecule that is to leave is still adsorbed. It has the bonds Ga119–F131 1.91, Ga125–H138 1.51, F131–Al137 1.83, F135–Al137 1.87, Al137–C139 1.93 and Al137–C143 1.93 Å.", "eV": {"r²SCAN+rVV10": -3.23, "HSE06-D3(BJ)": -3.37, "rev-vdW-DF2": -3.11, "RPBE": -2.67}, "agreement": "The slab's 3 methods with dispersion agree on the sign, and span 0.26 eV, or 8% of r²SCAN+rVV10's value. RPBE, without dispersion, has the same sign as r²SCAN+rVV10."}, {"quantity": "rise from that state", "definition": "The energy of the leaving gas and the surface after the step, less that state's. It is the leaving molecule's desorption (with any later settling of the surface), after the exchange, from the most strongly bound state that a separate search found. It matters only if the molecule reaches that state. The other values count from the path's own states.", "eV": {"HSE06-D3(BJ)": 2.08, "rev-vdW-DF2": 1.82, "RPBE": 1.05}}], "rate_constants": {"about": "log₁₀ of rates in s⁻¹ over one saddle at one site, by harmonic transition-state theory. Each takes its method's energies, and r²SCAN+rVV10's quantum vibrations of the atoms that the zero-point terms cover, with those under 50 cm⁻¹ raised to that. The spread is that of the methods with dispersion. It isn't the whole error, since tunnelling, other paths, anharmonic motion and the other atoms' entropy are left out. None is given where a barrier is too low for the theory, or from a molecule that the method binds by under 3kT. They haven't been checked against measurements, and aren't rates of growth or etching.", "tables": [{"of": "From the adsorbed complex over the saddle. The molecule can desorb instead, so this doesn't rank gases by how readily they react. The products lie above this saddle, so the whole step can be far slower.", "rates": [{"celsius": 150, "log10_per_second": {"r²SCAN+rVV10": 6.8, "HSE06-D3(BJ)": 7.3, "rev-vdW-DF2": 7.7, "RPBE": 8.3}, "spread_in_decades": 0.9}, {"celsius": 250, "log10_per_second": {"r²SCAN+rVV10": 7.9, "HSE06-D3(BJ)": 8.3, "rev-vdW-DF2": 8.7, "RPBE": 9.2}, "spread_in_decades": 0.8}, {"celsius": 350, "log10_per_second": {"r²SCAN+rVV10": 8.7, "HSE06-D3(BJ)": 9.0, "rev-vdW-DF2": 9.3, "RPBE": 9.8}, "spread_in_decades": 0.6}]}, {"of": "Backwards from the path's end over the saddle. The molecule can desorb instead, so this doesn't rank gases by how readily they react.", "rates": [{"celsius": 150, "log10_per_second": {"r²SCAN+rVV10": 11.0, "HSE06-D3(BJ)": 11.3, "rev-vdW-DF2": 11.8, "RPBE": null}, "spread_in_decades": 0.8}, {"celsius": 250, "log10_per_second": {"r²SCAN+rVV10": 11.4, "HSE06-D3(BJ)": 11.7, "rev-vdW-DF2": 12.1, "RPBE": null}, "spread_in_decades": 0.7}, {"celsius": 350, "log10_per_second": {"r²SCAN+rVV10": 11.7, "HSE06-D3(BJ)": 11.9, "rev-vdW-DF2": 12.2, "RPBE": null}, "spread_in_decades": 0.5}]}]}, "notes": ["The potential also found a route to the products apart with no saddle, whose top it puts at -1.4 eV, so the gas may be able to leave without crossing this one."], "states": {"about": "All of these are r²SCAN+rVV10's, unless a key names another method. An atom's number is its place in the cell, and a bonded neighbour is any atom within about 1.3 times the sum of the covalent radii, which at a saddle can be a mere contact. Energies count from the surface before the step, with any arriving gas far away. An imaginary wavenumber is from DFT's curvature along a direction that the optimiser's model gave, so its size is a lower limit. Stiff vibrations are the harmonic ones above 1300 cm⁻¹, of the atoms around the reacting bonds alone. A slab's gap and edges are those of the whole thin slab at its k-points, surface states and underside included, so they aren't the material's own. Where a molecule has no bound empty level, its LUMO is a state of its box. The dipole is the whole cell's, and is positive where its positive end is on top. A bond is called parted once it's over a fifth longer than at first, so its atoms can still be bonded neighbours.", "in_order": [{"state": "the surface before the step", "is": "a minimum", "lengths_Å": {"F131–Ga125": 1.94}, "bonded_neighbours_Å": {"Ga125": "O102 1.85, O116 1.87, F109 1.93, F131 1.94, F129 1.98", "F131": "Ga125 1.94, Ga127 1.94"}, "bader_charges_e": {"Ga125": 2.11, "F131": -0.74}, "gap_eV": {"r²SCAN+rVV10": 3.34, "HSE06-D3(BJ)": 4.58}, "band_edges_from_the_vacuum_eV": {"r²SCAN+rVV10": {"highest_filled": -8.92, "lowest_empty": -5.59}, "HSE06-D3(BJ)": {"highest_filled": -9.83, "lowest_empty": -5.24}}, "dipole_e_Å": 0.0}, {"state": "the arriving gas", "is": "a molecule of AlC₂H₇", "lengths_Å": {"Al137–H138": 1.59}, "bonded_neighbours_Å": {"Al137": "H138 1.59, C143 1.95, C139 1.95", "H138": "Al137 1.59"}, "bader_charges_e": {"Al137": 2.32, "H138": -0.77}, "homo_lumo_gap_eV": {"r²SCAN+rVV10": 5.52, "HSE06-D3(BJ)": 6.16}}, {"state": "the adsorbed complex", "is": "a minimum off the path, the lowest that was found with the gas whole, which may lie at another site", "energy_eV": -2.85, "lengths_Å": {"Al137–H138": 1.8, "Al137–F134": 1.8, "H138–Ga125": 1.62}, "bonded_neighbours_Å": {"Ga125": "H138 1.62, O102 1.90, O116 1.91, F131 2.00, F109 2.01, F129 2.34", "F134": "Al137 1.80, Ga118 1.88", "Al137": "H138 1.80, F134 1.80, C139 1.93, C143 1.95", "H138": "Ga125 1.62, Al137 1.80"}, "bader_charges_e": {"Ga125": 1.95, "F134": -0.84, "Al137": 2.41, "H138": -0.56, "sum over the atoms from the gas": 0.39}, "gap_eV": {"r²SCAN+rVV10": 2.43, "HSE06-D3(BJ)": 3.38}, "dipole_e_Å": 0.44, "other_bonds_since_the_reactants": "F134–Al137 formed"}, {"state": "the path's start", "is": "a minimum", "energy_eV": -2.73, "lengths_Å": {"H138–Ga125": 1.6, "Al137–F131": 3.73, "Al137–H138": 1.79, "F131–Ga125": 2.03}, "other_bonds_since_the_reactants": "F134–Al137 formed"}, {"state": "the saddle", "is": "a saddle", "energy_eV": -2.34, "lengths_Å": {"H138–Ga125": 1.55, "Al137–F131": 2.6, "Al137–H138": 1.99, "F131–Ga125": 2.54}, "angles_deg": {"Al137–H138–Ga125": 117, "F131–Ga125–H138": 68, "H138–Al137–F131": 62, "Ga125–F131–Al137": 72}, "imaginary_wavenumber_per_cm": 70, "bonded_neighbours_Å": {"Ga125": "H138 1.55, O102 1.87, O116 2.00, F109 1.93, F129 2.16", "F131": "Ga127 1.81", "Al137": "F134 1.87, C143 1.94, C139 1.94, H138 1.99", "H138": "Ga125 1.55, Al137 1.99"}, "bader_charges_e": {"Ga125": 1.83, "F131": -0.77, "Al137": 2.42, "H138": -0.42}, "gap_eV": {"r²SCAN+rVV10": 1.76, "HSE06-D3(BJ)": 2.66}, "dipole_e_Å": 0.13, "other_bonds_since_the_reactants": "F134–Al137 formed"}, {"state": "the path's end", "is": "a minimum", "energy_eV": -2.51, "lengths_Å": {"H138–Ga125": 1.51, "Al137–F131": 2.01, "Al137–H138": 2.2, "F131–Ga125": 2.86}, "bonded_neighbours_Å": {"Ga125": "H138 1.51, O102 1.86, O116 2.28, F109 1.89, F129 2.05", "F131": "Ga127 1.83, Al137 2.01", "Al137": "C143 1.96, C139 1.97, F131 2.01, F134 2.12, O116 2.02", "H138": "Ga125 1.51"}, "bader_charges_e": {"Ga125": 1.71, "F131": -0.81, "Al137": 2.46, "H138": -0.27}, "gap_eV": {"r²SCAN+rVV10": 1.15, "HSE06-D3(BJ)": 2.03}, "dipole_e_Å": -0.19, "other_bonds_since_the_reactants": "O116–Al137 and F134–Al137 formed, and O116–Ga125 parted"}, {"state": "the surface after the step", "is": "a minimum", "lengths_Å": {"H138–Ga125": 1.51}, "stiff_vibrations_per_cm": [2163], "bonded_neighbours_Å": {"Ga125": "H138 1.51, O116 1.84, O102 1.91, F109 1.93", "H138": "Ga125 1.51"}, "bader_charges_e": {"Ga125": 1.68, "H138": -0.23}, "gap_eV": {"r²SCAN+rVV10": 3.41, "HSE06-D3(BJ)": 4.61}, "band_edges_from_the_vacuum_eV": {"r²SCAN+rVV10": {"highest_filled": -9.55, "lowest_empty": -6.14}, "HSE06-D3(BJ)": {"highest_filled": -10.44, "lowest_empty": -5.83}}, "dipole_e_Å": -0.51, "other_bonds_since_the_reactants": "Ga125–F129, Ga126–F132 and Ga128–F130 parted"}, {"state": "the leaving gas", "is": "a molecule of AlC₂H₆F", "lengths_Å": {"Al137–F131": 1.66}, "bonded_neighbours_Å": {"F131": "Al137 1.66", "Al137": "F131 1.66, C143 1.94, C139 1.94"}, "bader_charges_e": {"F131": -0.89, "Al137": 2.41}, "homo_lumo_gap_eV": {"r²SCAN+rVV10": 6.15, "HSE06-D3(BJ)": 6.69}}]}, "structures": {"about": "Positions in Å of the reacting groups and the atoms that hold them, with the vacuum along +z. The minima and saddles are r²SCAN+rVV10's. The slab is periodic in its plane, so two bonded atoms may be printed a cell apart.", "the saddle": "O102 4.35 0.07 13.75; F109 5.79 2.22 14.76; O116 2.78 2.13 14.91; Ga125 4.39 1.02 15.36; Ga127 1.46 -0.91 15.26; F129 6.06 -0.10 16.13; F131 2.37 0.01 16.52; F134 3.49 3.91 16.62; Al137 2.71 2.42 17.44; H138 4.32 1.41 16.85; C139 3.62 2.00 19.11; H140 4.68 2.29 19.11; H141 3.13 2.52 19.94; H142 3.58 0.93 19.31; C143 0.84 2.88 17.45; H144 0.19 2.00 17.52; H145 0.67 3.46 18.37; H146 0.45 3.50 16.63", "the path's end": "O102 4.37 0.08 13.74; F109 5.83 2.22 14.77; O116 2.66 2.11 15.04; Ga125 4.58 0.94 15.38; Ga127 1.42 -0.92 15.24; F129 6.15 -0.13 16.16; F131 2.12 0.11 16.59; F134 3.18 3.94 16.65; Al137 2.26 2.07 17.02; H138 4.28 1.20 16.84; C139 3.23 1.80 18.71; H140 4.16 2.36 18.79; H141 2.58 2.17 19.51; H142 3.46 0.76 18.93; C143 0.48 2.85 17.28; H144 -0.33 2.12 17.35; H145 0.52 3.33 18.26; H146 0.15 3.62 16.59", "the deeper bound state": "O102 4.32 0.04 13.66; F109 5.73 2.09 14.81; O116 2.81 2.09 14.85; Ga119 8.74 3.99 14.93; Ga125 4.23 1.00 15.31; F131 7.53 4.17 16.39; F135 9.94 4.04 16.41; Al137 8.70 4.16 17.80; H138 4.44 0.29 16.62; C139 8.63 2.43 18.66; H140 7.80 2.40 19.38; H141 8.47 1.60 17.97; H142 9.54 2.21 19.23; C143 8.73 5.92 18.58; H144 9.00 6.69 17.85; H145 7.75 6.18 18.98; H146 9.44 6.00 19.40"}, "run_times": ["search for a molecule's low forms with the learned potential OrbMol-v2, 2 runs (10 atoms): 14 to 18 s each on 8 vCPUs (AMD EPYC, Intel Xeon).", "search for the step's paths with the learned potential PET-MAD and D3(BJ) (146 atoms): 6,228 s on 16 vCPUs (AMD EPYC).", "r²SCAN+rVV10 relaxation, with the learned potential PET-MAD choosing the steps, 13 runs (136 to 146 atoms): 41 to 623 s each on 16 vCPUs (AMD EPYC, Intel Xeon).", "r²SCAN+rVV10 single point, with a search for lower electronic states, 16 runs (136 to 146 atoms): 69 to 333 s each on 16 vCPUs (AMD EPYC, Intel Xeon).", "r²SCAN+rVV10 relaxation of a molecule in the DFT code, with the learned potential PET-MAD choosing the steps, 3 runs (10 atoms): 21 to 40 s each on 8 vCPUs (AMD EPYC, Intel Xeon).", "r²SCAN+rVV10 single point of a molecule in the DFT code, with a search for lower electronic states, 5 runs (10 atoms): 26 to 62 s each on 8 vCPUs (AMD EPYC, Intel Xeon).", "r²SCAN+rVV10 search for saddles and their ends in the DFT code, with the learned potential PET-MAD choosing the steps (146 atoms): 1,045 s on 16 vCPUs (Intel Xeon).", "rev-vdW-DF2 single point of a molecule in the DFT code, with a search for lower electronic states, 4 runs (10 atoms): 22 to 37 s each on 8 vCPUs (AMD EPYC, Intel Xeon).", "RPBE single point of a molecule in the DFT code, with a search for lower electronic states, 4 runs (10 atoms): 12 to 24 s each on 8 vCPUs (AMD EPYC, Intel Xeon).", "HSE06-D3(BJ) single point of a molecule in the DFT code, with a search for lower electronic states, 4 runs (10 atoms): 26 to 53 s each on 8 vCPUs (AMD EPYC, Intel Xeon).", "rev-vdW-DF2 single point, with a search for lower electronic states, 4 runs (136 to 146 atoms): 44 to 89 s each on 16 vCPUs (AMD EPYC).", "RPBE single point, with a search for lower electronic states, 4 runs (136 to 146 atoms): 32 to 120 s each on 16 vCPUs (AMD EPYC, Intel Xeon).", "HSE06-D3(BJ) single point, with a search for lower electronic states, 3 runs (136 atoms): 14 to 18 s each on one H200.", "rev-vdW-DF2 single points on 4 structures in the DFT code, with a search for lower electronic states (146 atoms): 284 s on 16 vCPUs (Intel Xeon).", "RPBE single points on 4 structures in the DFT code, with a search for lower electronic states (146 atoms): 587 s on 16 vCPUs (Intel Xeon).", "HSE06-D3(BJ) single points on 4 structures in the DFT code, with a search for lower electronic states (146 atoms): 1,594 s on 16 vCPUs (AMD EPYC).", "r²SCAN+rVV10 force constants by finite differences in the DFT code, 5 runs (136 to 146 atoms): 403 to 2,723 s each on 16 vCPUs (AMD EPYC, Intel Xeon).", "r²SCAN+rVV10 force constants by finite differences in the DFT code, 2 runs (10 atoms): 249 to 383 s each on 8 vCPUs (AMD EPYC, Intel Xeon).", "search for bound states with the learned potential PET-MAD and D3(BJ) (146 atoms): 208 s on 16 vCPUs (Intel Xeon).", "HSE06-D3(BJ) single point, with a search for lower electronic states (146 atoms): 20 s on one H100.", "ωB97M-V single point, with a search for lower electronic states, 2 runs (136 atoms): 30 to 46 s each on one H200.", "search for low forms with the learned potential PET-MAD and D3(BJ) (136 atoms): 869 s on 16 vCPUs (AMD EPYC).", "r²SCAN+rVV10 relaxation of a molecule in the DFT code, with the learned potential OrbMol-v2 choosing the steps, 2 runs (10 atoms): 28 to 42 s each on 16 vCPUs (AMD EPYC).", "ωB97M-V single point of a molecule in the DFT code, with a search for lower electronic states (10 atoms): 128 s on 8 vCPUs (AMD EPYC).", "a run of the DFT code that needed more memory (10 atoms): 49 s on 8 vCPUs (AMD EPYC).", "ωB97M-V single point of a molecule in the DFT code, with a search for lower electronic states (10 atoms): 19 s on one H200."]}